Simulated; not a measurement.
{"formula": "MnInAlS4", "space_group": "I-4", "property": "orbital make-up of the electronic states", "method": {"name": "r²SCAN, with Löwdin's projections of the states", "program": "our DFT code", "known_error": "In our tests on 61 crystals, our DFT code and VASP agreed within 0.05 eV on a centre and 1 point on a share nine times in ten, but another choice of orbitals often changes a share by 10 to 60% of itself, and typically moves a centre by 0.1 eV, or by 0.3 for an early metal's d and 0.7 for a metal's p."}, "notes": ["Our DFT code projects the states on free atoms' orbitals, made orthogonal by Löwdin's method, and our own script averages over energy, so counts and shares are approximate.", "A shell's centre is the mean energy of the middle 80% of its filled states, over all its element's atoms, and its marks are the means around their 10% and 90% points. Its count includes its share of the bonds, so a formally empty shell has one too.", "The shares of the highest filled and the lowest empty state are means over any states that are degenerate with them. Those within 0.3 eV can differ, since a flatter band nearby can outweigh that state.", "The rest of the states lies in shells that aren't named, such as most elements' outer s, or in no orbital, as between the atoms. At the lowest empty state it is so large that the named shells are a poor description. Most metals' empty p shells aren't projected on, so their neighbours' counts and shares take in part of that weight.", "These states are calculated without spin–orbit coupling, which would split In 5p.", "The remaining notes are on the crystal's structure and ground state.", "r²SCAN can choose the wrong magnetic order, or give one to a crystal that really has none."], "caution": "The crystal's structure or ground state is in some doubt; see the notes after the results.", "structure": {"cell": {"a": 5.441, "c": 10.973}, "sites": [["Mn", "2a", 0, 0, 0], ["In", "2c", 0, 0.5, 0.25], ["Al", "2b", 0, 0, 0.5], ["S", "8g", 0.223, 0.2518, 0.6218]], "relaxed_in": "r²SCAN", "starting_structure": "a calculated one, made by putting other elements into a structure from the Materials Project or the Crystallography Open Database and relaxing it with the learned potential PET-OMat"}, "values": {"filled_shells": {"Mn 3d": {"electrons_per_atom": 5.3, "centre_eV": -2.31, "lower_mark_eV": -3.7, "upper_mark_eV": -0.5}, "In 5s": {"electrons_per_atom": 0.9, "centre_eV": -6.4, "lower_mark_eV": -12.9, "upper_mark_eV": -3.7}, "In 5p": {"electrons_per_atom": 1.5, "centre_eV": null, "lower_mark_eV": null, "upper_mark_eV": -1.6}, "Al 3p": {"electrons_per_atom": 1.6, "centre_eV": null, "lower_mark_eV": null, "upper_mark_eV": -2.0}, "S 3p": {"electrons_per_atom": 4.8, "centre_eV": -2.48, "lower_mark_eV": -4.9, "upper_mark_eV": -0.7}}, "shares_within_0.3_eV_of_the_valence_band_top_percent": {"S 3p": 68, "Mn 3d": 27, "In 5p": 1, "Al 3p": 1, "the rest": 3}, "shares_within_0.3_eV_of_the_conduction_band_bottom_percent": {"Mn 3d": 45, "In 5s": 19, "S 3p": 15, "Al 3p": 4, "In 5p": 4, "the rest": 14}, "shares_of_the_highest_filled_state_percent": {"S 3p": 70, "Mn 3d": 25, "In 5p": 1, "Al 3p": 1, "the rest": 3}, "shares_of_the_lowest_empty_state_percent": {"In 5s": 34, "S 3p": 26, "Mn 3d": 1, "the rest": 40}}, "ground_state": {"method": "r²SCAN", "program": "our DFT code", "energy_above_hull_meV_per_atom": 24, "magnetic_order": "antiferromagnetic"}, "notes_on_the_results": {"notes": ["Part of In 5p lies far down, among the s bands, which pull its lower mark down to −12.5 eV, and can pull its centre too, which comes out at −5.60 eV, so neither is given as a value.", "Part of Al 3p lies far down, among the s bands, which pull its lower mark down to −12.6 eV, and can pull its centre too, which comes out at −6.49 eV, so neither is given as a value.", "Energies are from the valence-band top, and states are counted down to −12 eV, or −17 for In 5s, In 5p, Al 3p and S 3p. A shell may have gaps between its marks, so its centre is a mean and needn't be a level. Weight in a distant band can pull a mark far out, and the centre too.", "The remaining notes are on the crystal's structure and ground state.", "Without a U, the gap in r²SCAN of a compound with moments on an open d shell can be several times too narrow."]}, "run_times": {"this_property": ["Our DFT code, r²SCAN single point with density of states (14 atoms, 60 k-points, 648-point k-mesh for the density of states, spin-polarised): 2.2 min on 16 vCPUs (AMD EPYC)."]}}